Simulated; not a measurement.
{"formula": "RbTlMnCl4", "space_group": "P2_1/m", "property": "magnetic ordering temperature, exchange couplings and magnons", "method": {"name": "r²SCAN+U+rVV10 (U = 1.7 eV on Mn) fit to collinear orders' energies, with a classical Monte Carlo", "program": "The DFT code and UppASD 6.0.2", "known_error": "On oxides and fluorides with a U it was mostly too low, and came within a quarter of the measured ordering temperature for 7 of 9 in our first test but only 1 of 11 in a second, where it gave 0.1 to 2 times the measured one, and it was far too high for a ferromagnetic iodide."}, "notes": ["These values belong to the calculated collinear order, which may well not be the real one, and another order would have others.", "The couplings are from the energies of collinear orders, with the relaxed crystal held. 17 runs were made, in cells of up to 28 atoms. The k-meshes have 12 to 24 points.", "The model leaves out anisotropy, which can hold a collinear order against a small gain.", "The Curie–Weiss temperature is much rougher than an ordering temperature, and can have the wrong sign where couplings compete.", "A coupling's neighbours are the number of such pairs that an atom of its first site has, on average.", "With the same couplings, quantum spins S would have mean-field and Curie–Weiss temperatures (S + 1)/S times as large as these classical ones.", "With a U the couplings and magnons may still be too strong. Classical spins order too low, which can hide that in the temperature.", "The values leave out spin–orbit coupling.", "The remaining notes are on the crystal's structure and ground state.", "In our tests on five chlorides and bromides, the gap in r²SCAN with a U was up to 1.5 eV too narrow.", "With spin–orbit coupling a gap in r²SCAN+U+rVV10 is usually too narrow, so it needn't be nearer the real one than the gap without.", "r²SCAN+U+rVV10 can choose the wrong magnetic order, or give one to a crystal that really has none."], "caution": "Some of these results are doubtful; see the notes after them.", "values": {"neel_temperature_K": null, "mean_field_temperature_K": null, "curie_weiss_temperature_K": -3.9, "model_keeps_the_order": false, "magnon_bandwidth_meV": null, "mean_spins_with_what_they_induce_μB": {"Mn": 5.0}, "chief_couplings": [{"pair": "Mn–Mn", "distance_Å": 5.88, "neighbours": 2, "spins": "half opposed", "J_meV": -0.13}, {"pair": "Mn–Mn", "distance_Å": 6.76, "neighbours": 2, "spins": "half opposed", "J_meV": -0.1}, {"pair": "Mn–Mn", "distance_Å": 6.9, "neighbours": 2, "spins": "opposed", "J_meV": -0.04}, {"pair": "Mn–Mn", "distance_Å": 7.02, "neighbours": 2, "spins": "opposed", "J_meV": -0.21}, {"pair": "Mn–Mn", "distance_Å": 8.2, "neighbours": 2, "spins": "half opposed", "J_meV": -0.01}, {"pair": "Mn–Mn", "distance_Å": 9.1, "neighbours": 2, "spins": "parallel", "J_meV": -0.02}]}, "structure": {"cell": {"a": 6.902, "b": 7.024, "c": 9.104, "beta": 110.13}, "sites": [["Rb", "2e", 0.1921, 0.25, 0.0327], ["Tl", "2e", 0.3015, 0.25, 0.5825], ["Mn", "2e", 0.7949, 0.25, 0.2284], ["Cl", "2e", 0.5628, 0.25, 0.3634], ["Cl", "2e", 0.6356, 0.25, 0.952], ["Cl", "4f", -0.0279, 0.4932, 0.7087]], "relaxed_in": "r²SCAN+U+rVV10 (U = 1.7 eV on Mn)", "starting_structure": "a calculated one from the Alexandria database"}, "ground_state": {"method": "r²SCAN+U+rVV10", "program": "dft", "energy_above_hull_meV_per_atom": 59, "magnetic_order": "antiferromagnetic"}, "notes_on_the_results": {"notes": ["They are fitted to E = −Σ J e·e over pairs of unit vectors, so a positive J favours parallel spins. There are 7 couplings, out to 9.1 Å, which take in those of longer bonds. Of the couplings, 1 is too small to tell from none, and taken as none. The fit misses the energies by 0.01 meV per spin, where those energies span 0.79 meV per spin.", "All of one atom's couplings add up to: Mn +0.47 meV. In such a sum each counts as positive where it favours this order. In the model, parallel spins lie 0.74 meV per spin above this order, with the structure held.", "Cooled in UppASD, the model ends in another collinear order, 0.03 meV per spin below this order. That gain is 12.5% of the cooled state's energy. In that state the Mn–Mn pairs at 5.88 Å that are opposed in this order have a mean cosine of +0.99, and the Mn–Mn pairs at 5.88 Å that are parallel in this order have a mean cosine of −0.99.", "In a classical Monte Carlo (UppASD) the cooled state orders at 0.97 K, against 2.1 K in mean field. Since that state isn't the collinear order that was calculated, neither of its temperatures is given as a value. In one direction the order has next to no stiffness, so the Monte Carlo's figure depends much on the shape of the sample that was simulated, and isn't given as a value."]}, "run_times": {"this_property": ["r²SCAN+U+rVV10 single point, 15 runs (28 atoms, 12 k-points, spin-polarised): 13 to 28 s each on 16 vCPUs (Intel Xeon), summing to 4.5 min.", "r²SCAN+U+rVV10 single point, 2 runs (14 atoms, 24 k-points, spin-polarised): 26 to 32 s each on 4 vCPUs (Intel Xeon).", "UppASD, classical Heisenberg Monte Carlo temperature scan with the model's ground state (4 spins and 24 couplings per cell, supercells of some thousands of spins): 28 s on 16 vCPUs (AMD EPYC).", "Together these used 83 vCPU-minutes."]}}